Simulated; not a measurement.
{"formula": "YSc4In5", "space_group": "P4/mmm", "property": "orbital make-up of the electronic states", "method": {"name": "r²SCAN, with Löwdin's projections of the states", "program": "our DFT code", "known_error": "In our tests on 61 crystals, our DFT code and VASP agreed within 0.05 eV on a centre and 1 point on a share nine times in ten, but another choice of orbitals often changes a share by 10 to 60% of itself, and typically moves a centre by 0.1 eV, or by 0.3 for an early metal's d and 0.7 for a metal's p."}, "notes": ["Our DFT code projects the states on free atoms' orbitals, made orthogonal by Löwdin's method, and our own script averages over energy, so counts and shares are approximate.", "A shell's centre is the mean energy of the middle 80% of its filled states, over all its element's atoms, and its marks are the means around their 10% and 90% points. Its count includes its share of the bonds, so a formally empty shell has one too.", "Energies are from the Fermi level, and states are counted down to −17 eV. A shell may have gaps between its marks, so its centre is a mean and needn't be a level. Weight in a distant band can pull a mark far out, and the centre too.", "Densities of states are of both spins, and are converged to about 5%, except beside narrow peaks and in dips. Those at the Fermi level are averaged over about 0.1 eV, so beside a steep edge they take in its tail.", "The rest of the states lies in shells that aren't named, such as most elements' outer s, or in no orbital, as between the atoms. Most metals' empty p shells aren't projected on, so their neighbours' counts and shares take in part of that weight.", "The d shells of Y and Sc are wide enough to take in part of the neighbours' states, so their weight in the filled states and at the Fermi level can be too high.", "These states are calculated without spin–orbit coupling, which would split In 5p.", "The remaining notes are on the crystal's structure and ground state.", "r²SCAN can give a metal moments that are too large, or that the real one lacks, and can choose the wrong order."], "caution": "The crystal's structure or ground state is in some doubt; see the notes after the results.", "values": {"filled_shells": {"Y 4d": {"electrons_per_atom": 2.2, "centre_eV": -1.84, "lower_mark_eV": -5.4, "upper_mark_eV": -0.3}, "Sc 3d": {"electrons_per_atom": 1.9, "centre_eV": -1.47, "lower_mark_eV": -4.7, "upper_mark_eV": -0.3}, "In 5s": {"electrons_per_atom": 1.2, "centre_eV": -5.91, "lower_mark_eV": -7.9, "upper_mark_eV": -2.9}, "In 5p": {"electrons_per_atom": 2.4, "centre_eV": -2.49, "lower_mark_eV": -6.1, "upper_mark_eV": -0.7}}, "states_at_the_fermi_level_per_eV_per_atom": 0.57, "mean_states_per_eV_per_atom_in_ranges_from_the_fermi_level": {"−1.5 to 0 eV": 0.63, "−0.3 to 0 eV": 0.49, "0 to 0.3 eV": 0.58, "0 to 1.5 eV": 0.75}, "shares_at_the_fermi_level_percent": {"Sc 3d": 60, "In 5p": 19, "Y 4d": 13, "In 5s": 2, "the rest": 6}, "states_at_the_fermi_level_per_eV_per_atom_of_its_element": {"Y 4d": 0.75, "Sc 3d": 0.85, "In 5s": 0.025, "In 5p": 0.22}}, "structure": {"cell": {"a": 3.261, "c": 21.684}, "sites": [["Y", "1a", 0, 0, 0], ["Sc", "2g", 0, 0, 0.2055], ["Sc", "2g", 0, 0, 0.4018], ["In", "1d", 0.5, 0.5, 0.5], ["In", "2h", 0.5, 0.5, 0.1077], ["In", "2h", 0.5, 0.5, 0.3036]], "relaxed_in": "r²SCAN", "starting_structure": "a calculated one from the Alexandria database"}, "ground_state": {"method": "r²SCAN", "program": "our DFT code", "energy_above_hull_meV_per_atom": 15, "magnetic_order": "antiferromagnetic", "kind_of_order_is_decided_in_this_method": false}, "notes_on_the_results": {"notes": ["Within 1.5 eV of the Fermi level the density of states, per eV and atom and averaged over about 0.1 eV, is highest (0.98) at +1.00 eV. Within 1.5 eV of the Fermi level it is lowest (0.43) at −0.25 eV.", "The remaining notes are on the crystal's structure and ground state.", "The magnetic order is undecided, since the lowest states are too close to rank with confidence."]}, "run_times": {"this_property": ["Our DFT code, r²SCAN single point with density of states (20 atoms, 363 k-points, 1,200-point k-mesh for the density of states, spin-polarised): 99 s on 16 vCPUs (AMD EPYC)."]}}